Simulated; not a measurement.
{"step": "Ru(C6H6)(chd)* + O* → Ru(chd)* + cyclo[CH(O)CHCHCHCHCH]*", "covered_by": "O*, 8 in the cell, or 5.0 a nm²", "abbreviations": {"chd": "1,3-cyclohexadiene, C6H8", "C6H6": "benzene, C6H6"}, "face": "Ru(0001)", "about": "Part of a network of reactions for the thermal atomic layer deposition of Ru on itself. The slab was cut from the crystal at rev-vdW-DF2's lattice (a = 2.711, c = 4.276 Å), and is 6.4 Å thick, with its lowest 50% of atoms held. In rev-vdW-DF2's tests of this slab with Cl, CO and an adatom, a finer k-mesh than the energies' moved an energy of adsorption by up to 0.01 eV (0.5%), a wider cell (where the site was the same) by 0.01 eV (0.6%), and more held layers by 0.07 eV (3.3%), where the percentages are of those energies' mean size.", "method": "Plane-wave PAW DFT in our DFT code. rev-vdW-DF2 made the structures and vibrations, from starts that learned potentials proposed, and r²SCAN+rVV10, optB88-vdW and RPBE are single points on those structures. optB88-vdW is close kin to rev-vdW-DF2, so their agreement shows little. RPBE has no dispersion, so it binds large fragments too weakly, to the slab and to each other. A star marks what is adsorbed. Energies are electronic, with no zero-point energy unless they say so. PET-MAD ran with D3 dispersion. The slab is Ru100, with its lowest 50 atoms held, in a cell of 1.59 nm² by 27.5 Å, with a dipole correction. Its k-mesh is 2×2 shifted for structures and 3×3 shifted for energies, which are extrapolated from a Gaussian smearing of 0.2 eV. Each energy had a search for lower electronic states. rev-vdW-DF2's also tested for a magnet, and the other methods have spin only where it found one. In a bond or a structure the slab's atoms are marked (s) and the layer's (l), and z is from the slab's highest atom under the layer alone. Atoms count as bonded within 1.22 times the sum of their covalent radii plus 0.1 Å, and hollows of different stacking aren't told apart. Wavenumbers are with the slab held still, so by the reduced mass the stretch of a bond to one of its atoms is too low, by up to about half where that atom is much the lighter. The layer is held still too, so the stretch of a heavy atom's bond to one of its light atoms can be several times too low. The layer's copies are spectators, and whatever the equation names is added to them. Every structure has that same count, which stay whole on the slab but are arranged anew, and its energy is taken against the layer alone, as its own search arranged it, which needn't be the lowest way. What is added can squeeze the spectators into the rest of a small cell, which can cost more than on a wide face at this coverage. Only a metal atom that is added, bare or in a complex, may bond to spectators, and not if one of its ligands is their like. Any other bond to one counts as another species, and so as another step. Whether such a layer would form, or last at a process's temperature, isn't tested here. Each reactant and product is at its lowest found, in a cell of its own with the whole layer. But Ru(C6H6)(chd)* was sought by landing the free molecule, so a lower form may lie behind a barrier. A path may pass through such a form, and the values still count from the given one.", "the_layer_alone_in_rev-vdW-DF2": {"copies_by_their_bonds": {"O to 3 Ru": 8}}, "search": "The learned potential PET-MAD began 64 scans, and refined the lowest. DFT tried 4 of its lowest paths, and a lower one may exist. Moves between sites, of the spectators too, are taken to be faster than the step.", "known_errors": ["Against 15 barriers of small molecules on Ru, Rh, Ir and NiAl, derived from measurements (three are those of functionals that match molecular beams, one of them RPBE), the mean absolute error was 0.41 eV (46% of the mean size) in rev-vdW-DF2, 0.50 (55%) in r²SCAN+rVV10, 0.35 (39%) in optB88-vdW and 0.16 (18%) in RPBE. On average rev-vdW-DF2 put the 7 from the gas 0.56 eV (77%) too low, the 5 splittings on the surface 0.29 eV (31%) too low and the 3 recombinations 0.28 eV (22%) too high. In rev-vdW-DF2, 29 differences between them of over 0.2 eV (0.87 on average) were 58% off, and 86% had the right sign. So rev-vdW-DF2 missed our pass mark (0.2 eV and 25%, with differences under 50% off and 85% right in sign). RPBE met it. Trends between faces are barely tested. No measured case had a halogen, a precursor or a large ligand, or was on Mo or a silicide.", "In all 26 whole reactions that were checked against tabulated enthalpies (of metal halides, carbonyls and RuO₄), all four methods put the way from the gaseous precursor to the film too far uphill, by a mean 1.6 to 1.9 eV a molecule (47% to 57% of the mean size). Their spread doesn't show this error, and how it's shared among the steps is unknown.", "That check is of clean faces. Among spectators only two values were checked, water's binding among O on Ru and CO's barrier to burning among O on Rh (with 0.44 of a layer, against the measured 0.5), and the mean absolute error was 0.18 eV (20% of the mean size) in rev-vdW-DF2, 0.33 (37%) in r²SCAN+rVV10, 0.18 (21%) in optB88-vdW and 0.27 (30%) in RPBE. These are too few for a pass.", "A lower arrangement may exist. A fragment that is no step's reactant has seldom had such a start.", "Of 161 random states and tops on covered faces, a search twice as long from another seed found one lower by over 0.1 eV for 29 (18%), by 1.12 eV at most, and only a higher one for 25. It found one for 1 of the 2 that had none.", "In 14 random cases with no spin in the narrower cells, VASP's r²SCAN+rVV10 gave the saddles' heights over their two ends within 0.008 eV of this program's on average (1.0% of their mean size), and 0.04 eV at worst."], "outcome": "On the lowest proposed path DFT couldn't converge this step's saddle, so the barrier is only an estimate, which may be too high or too low. The top is no stationary point: DFT relaxed it with its reacting coordinates held where PET-MAD's path was highest, and with springs on any other bond within the adsorbate that was about to part. Its distances from the slab were held too, as a first relaxation slid away from that point or was otherwise unsound. ", "in_rev-vdW-DF2": {"apart": {"Ru(C6H6)(chd)*": "C to 1 Ru (×4)", "O*": "O to 3 Ru"}, "at_the_top": {"bonds_to_the_slab_Å": {"C16–Ru(s)": [2.3], "C18–Ru(s)": [2.24], "C20–Ru(s)": [2.23], "C22–Ru(s)": [2.3], "C24–Ru(s)": [2.32], "C26–Ru(s)": [2.32], "O28–Ru(s)": [1.98, 2.02, 2.05]}, "own_bonds_Å": {"Ru1–C2": 2.09, "Ru1–C4": 2.09, "C2–C4": 1.44, "Ru1–C6": 2.08, "C4–C6": 1.46, "C6–C8": 1.51, "C8–C11": 1.54, "Ru1–C14": 2.07, "C2–C14": 1.45, "C11–C14": 1.52, "Ru1–C18": 2.44, "C16–C18": 1.46, "Ru1–C20": 2.53, "C18–C20": 1.44, "C20–C22": 1.46, "C22–C24": 1.41, "C16–C26": 1.41, "C24–C26": 1.46}, "bader_charge_e": -0.71, "bader_charges_e": {"Ru1": 0.49, "C2": -0.11, "C4": -0.11, "C6": -0.07, "C8": 0.04, "C11": 0.04, "C14": -0.07, "C16": -0.1, "C18": -0.22, "C20": -0.2, "C22": -0.1, "C24": -0.1, "C26": -0.1, "O28": -0.86}, "work_function_eV": {"the_layer_alone": 5.69, "with_it": 4.45}, "moment_of_the_cell_μB": 0.47, "wavenumbers_cm-1": "32i 39 40 55 65 84 100 137 146 171 226 259 298 345 360 420 424 427 439 446 473 492 502 558 566 579 596 610 764 778 798 817 823 838 840 848 867 870 889 910 916 921 942 952 985 989 990 992 1040 1070 1084 1110 1127 1139 1153 1213 1224 1287 1291 1302 1352 1363 1366 1375 1377 1386 1408 1425 1436 1472 2742 2877 2912 2913 2924 2947 3010 3018 3066 3080 3082 3085 3090 3096", "to_the_nearest_spectators_Å": ["H17–O(l) 2.19", "H21–O(l) 2.19", "H25–O(l) 2.28"]}}, "notes": ["Some of the clean face's values are from a cell of another width.", "The clean face's top is no saddle."], "run_times": ["a search for a fragment's layers with the learned potential PET-MAD (137 atoms): 3,325 s on 16 vCPUs (AMD EPYC).", "anneals by molecular dynamics, and relaxations with a learned potential, and not DFT (108 atoms): 91 s on one shared H100.", "relaxations with a learned potential, and not DFT (108 atoms): 1 s on one shared H100.", "rev-vdW-DF2 relaxation of a slab in our DFT code, 4 runs (108 atoms): 76 to 169 s each on 16 vCPUs (AMD EPYC).", "rev-vdW-DF2 single point on a slab in our DFT code, with a search for lower electronic states, 3 runs (108 atoms): 48 to 780 s each on 16 vCPUs (AMD EPYC).", "a search for a fragment's poses with the learned potential PET-MAD (127 atoms): 364 s on 16 vCPUs (AMD EPYC).", "a search for a step's saddles with the learned potential PET-MAD, 2 runs (128 to 136 atoms): 6,005 to 7,018 s each on 16 vCPUs (AMD EPYC).", "a search for a fragment's poses among spectators with the learned potential PET-MAD (135 atoms): 300 s on 16 vCPUs (AMD EPYC).", "a run of our DFT code that needed more memory (136 atoms): 14,992 s on 16 vCPUs (AMD EPYC).", "rev-vdW-DF2 search for a saddle and its ends in our DFT code, with the learned potential PET-MAD choosing the steps (136 atoms): 27,866 s on 32 vCPUs (Intel Xeon).", "r²SCAN+rVV10 single point on a slab in our DFT code, with a search for lower electronic states (108 atoms): 284 s on 16 vCPUs (AMD EPYC).", "optB88-vdW single point on a slab in our DFT code, with a search for lower electronic states (108 atoms): 93 s on 16 vCPUs (AMD EPYC).", "RPBE single point on a slab in our DFT code, with a search for lower electronic states (108 atoms): 75 s on 16 vCPUs (AMD EPYC).", "rev-vdW-DF2 relaxation of a held top in our DFT code, with the learned potential PET-MAD choosing the steps (136 atoms): 1,249 s on 16 vCPUs (AMD EPYC).", "rev-vdW-DF2 single point on a slab in our DFT code, with a search for lower electronic states (136 atoms): 384 s on 32 vCPUs (AMD EPYC).", "r²SCAN+rVV10 single point on a slab in our DFT code, with a search for lower electronic states (136 atoms): 677 s on 32 vCPUs (AMD EPYC).", "optB88-vdW single point on a slab in our DFT code, with a search for lower electronic states (136 atoms): 425 s on 32 vCPUs (AMD EPYC).", "RPBE single point on a slab in our DFT code, with a search for lower electronic states (136 atoms): 405 s on 32 vCPUs (AMD EPYC).", "rev-vdW-DF2 force constants of an adsorbate by finite differences in our DFT code, 5 runs (136 atoms): 2,932 to 4,668 s each on 16 vCPUs (AMD EPYC, Intel Xeon)."]}